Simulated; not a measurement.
{"formula": "HfRh3", "space_group": "Pm-3m", "property": "sound speeds, the Debye temperature, and rough estimates of the thermal conductivity", "method": {"name": "Christoffel's equation for sound, starting from the crystal as relaxed in LAK", "program": "VASP 6.6.1", "run_in": "LAK", "by_quantity": ["Debye temperature, longitudinal speed of sound, transverse speed of sound: LAK, from the elastic constants"], "in_general": "The elastic constants, from strained cells in the ground state's own method, give the speeds and the Debye temperature. Cahill's model gives the conductivity of a glass, and Slack's formula a rough one for the crystal, with no scattering calculated and the anharmonicity guessed from Poisson's ratio. In our test on 51 measured crystals, with r²SCAN's elastic constants, Slack's was typically off by a factor of 2.6, either way. The ground state's own program gives the stresses. Our own scripts fit the elastic constants to them, and apply the published formulas."}, "values": {"longitudinal_sound_speed_of_a_polycrystal_in_km/s": 5.24, "shear_sound_speed_of_a_polycrystal_in_km/s": 2.92, "Debye_mean_of_the_sound_speeds_in_km/s": 3.23, "highest_sound_speed_in_any_direction_in_km/s": 5.56, "lowest_sound_speed_in_any_direction_in_km/s": 2.41, "acoustic_impedance_of_a_polycrystal_in_MRayl": 67.6, "Debye_temperature_from_the_elastic_constants_in_K": 384, "least_lattice_thermal_conductivity_at_300_K_by_Cahill's_model_in_W/(m_K)": 0.88, "lattice_thermal_conductivity_at_300_K_by_Slack's_formula_in_W/(m_K)": null}, "structure": {"cell": {"a": 3.974}, "sites": [["Hf", "1a", 0, 0, 0], ["Rh", "3c", 0, 0.5, 0.5]], "relaxed_in": "LAK", "starting_structure": "a measured one from the Crystallography Open Database"}, "notes_on_the_results": {"notes": ["Sound, from the elastic constants by VASP's LAK: in a polycrystal 5.24 km/s lengthwise and 2.92 in shear, from a bulk modulus of 208 GPa, a shear modulus of 110 GPa and a density of 12.89 g/cm³. Its acoustic impedance is 67.6 MRayl.", "The three waves' speeds in km/s are 4.88, 3.33 and 3.33 along a. Over all directions they range from 2.41 to 5.56.", "Debye temperature: 384 K, from a mean speed of 3.23 km/s, which is over the single crystal's directions and weights the slowest waves most.", "Cahill's model gives 0.88 W/(m K) at 300 K for the conductivity that its lattice would have as a glass, which is roughly the least that it could have.", "In LAK it is a metal, whose electrons carry and scatter heat, so Slack's estimate is left out."]}, "run_times": {"this_calculation": ["The learned potential PET-OMat, finite-difference Hessian to precondition DFT's relaxation, 2 runs (4 atoms): 1 s each on 4 vCPUs (AMD EPYC).", "VASP, LAK relaxation in a fixed cell for the elastic constants, 2 runs (4 atoms, 19×19×19 k-mesh, 1 step): 4.5 to 6.2 min each on 32 vCPUs (AMD EPYC).", "Together these used 5.7 vCPU-hours."]}}